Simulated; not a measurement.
{"formula": "SrLa2Ga4", "space_group": "Immm", "property": "relaxed structure and formation energy", "method": {"name": "r²SCAN", "program": "dft", "known_error": "On alloys and other crystals with few anions or none in our tests, it missed measured formation enthalpies by 0.05 eV per atom and volumes by 1.5% on average. Its competing phases and elements may have used any of our builds. Put on one zero, their energies agreed within 0.13 meV per atom in nine of ten, but about one magnetic run in fifty ended in another state."}, "notes": ["A learned potential took the relaxation's first steps, and DFT finished it. No distortion of lower symmetry was looked for, except any that an order of spins or orbitals brings, so the crystal may be unstable against one.", "The hull is built from a list of measured and predicted phases of these elements, in the same method. Most of those were relaxed by a learned potential and then loosely by DFT, which in a few left the potential's cell as it was.", "The states at the Fermi level are averaged over about 0.1 eV.", "A label such as Ga1 counts that element's sites, in the structure's order.", "Our list of phases has no other structure of this formula, so none was compared."], "structure": {"cell": {"a": 4.283, "b": 4.664, "c": 18.921}, "sites": [["Sr", "2a", 0, 0, 0], ["La", "4j", 0.5, 0, 0.1828], ["Ga", "4i", 0, 0, 0.4342], ["Ga", "4j", 0.5, 0, 0.3582]], "relaxed_in": "r²SCAN", "before_relaxation": {"source": "a calculated one from the Alexandria database", "space_group": "Immm", "cell": {"a": 4.305, "b": 4.645, "c": 19.037}, "sites": [["Sr", "2a", 0, 0, 0], ["La", "4j", 0.5, 0, 0.1842], ["Ga", "4i", 0, 0, 0.4336], ["Ga", "4j", 0.5, 0, 0.3567]]}}, "values": {"formation_energy_eV_per_atom": -0.641, "energy_above_hull_meV_per_atom": 62, "cohesive_energy_eV_per_atom": 3.64, "band_gap_eV": 0.0, "states_at_fermi_level_per_eV_per_atom": 0.51, "unenhanced_sommerfeld_coefficient_mJ_per_K2_per_mol_of_atoms": 1.21, "density_g_per_cm3": 5.66, "volume_Å3_per_atom": 27.0, "magnetic_order": "none", "dimensions_of_bonding": 3, "is_polar": false, "nearest_neighbours_Å": {"Ga–Ga": 2.49, "La–Ga": 3.22, "Sr–Ga": 3.4}, "neighbours": {"Sr": "12 Ga (8 at 3.40 and 4 at 3.55 Å) and 4 La at 4.07 Å", "La": "7 Ga (2 at 3.22, 4 at 3.26 and 1 at 3.32 Å), 4 La at 4.06 Å and 2 Sr at 4.07 Å", "Ga1": "3 Ga (1 at 2.49 and 2 at 2.58 Å), 2 La at 3.22 Å and 4 Sr at 3.40 Å", "Ga2": "2 Ga at 2.58 Å (112° apart), 5 La (4 at 3.26 and 1 at 3.32 Å) and 2 Sr at 3.55 Å"}, "lowest_mixture_of_other_formulas": [{"formula": "LaGa2", "space_group": "P6/mmm", "share_of_atoms": 0.857, "formation_energy_eV_per_atom": -0.819, "structure_is_from": "the Materials Project"}, {"formula": "Sr", "share_of_atoms": 0.143}], "energy_above_that_mixture_meV_per_atom": 62}, "notes_on_the_results": {"notes": ["The formation energy is relative to fcc Sr (ferromagnetic in r²SCAN, unlike the real metal; the moments lower that metal by about 8 meV per Sr atom), double hcp La and α-Ga.", "No lower state came from starting with parallel or opposed spins. The first, coarse run had moments, which died in the relaxation."]}, "run_times": {"relaxation_and_ground_state": ["The learned potential PET-MAD, first guess at the structure, which DFT may not use (7 atoms): 16 s on 4 vCPUs (AMD EPYC).", "r²SCAN single point, 10 runs: from 9 s (7 atoms, 240 k-points, light settings) to 45 s (14 atoms, 80 k-points, spin-polarised, light settings) on 4 vCPUs (AMD EPYC), summing to 3.4 min.", "r²SCAN single point, 3 runs (14 atoms, spin-polarised, light settings): from 13 s (100 k-points) to 23 s (120 k-points) on 16 vCPUs (AMD EPYC), summing to 53 s.", "r²SCAN relaxation, 2 runs (7 atoms, 200 k-points, spin-polarised, 6 steps): 22 to 26 s each on 16 vCPUs (AMD EPYC).", "r²SCAN single point with band energies (7 atoms, 243 k-points, bands at 220 k-points): 9 s on 16 vCPUs (AMD EPYC).", "Together these used 44 vCPU-minutes."]}}